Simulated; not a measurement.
{"formula": "Cs2LiGdAt6", "space_group": "Fm-3m", "property": "refractive index and optical absorption", "method": {"name": "r²SCAN+rVV10 by independent particles, moved to HSE06's gap, without excitons, local fields, phonons or spin–orbit coupling", "program": "dft", "known_error": "We have no test on magnets, and in our tests on 54 other crystals with direct gaps over 1.2 eV, it missed the refractive index measured below the gap by 3% on average."}, "notes": ["In a magnet one shift for all transitions is crude, and those within an ion's own shell, which colour many such crystals, are missing. If p, d or f levels of At form a band edge, spin–orbit coupling mixes them, which can brighten a weak or forbidden transition, though not one that parity forbids. r²SCAN+rVV10 misplaces the f levels of Gd, so the transitions from or to them are unreliable.", "The onsets rest on HSE06's gap, which is too narrow in such halides, and leave out excitons, which lower a real edge and so take back part of that error. In our tests on five, that gap lay from 1.5 eV under the measured edge of absorption to 0.3 above it.", "The remaining notes are on the crystal's structure and ground state.", "Nearly all the compounds of At from which the hull is built are copies of like elements' compounds, so a missing competing phase is likelier than usual.", "Spin–orbit coupling, left out unless a result names it, is strong in At. In our r²SCAN tests it raised four astatides' formation energies by 0.2 eV per At atom, lowered KAtF₄'s by as much, and narrowed the astatides' gaps by up to 0.9 eV.", "The gap in r²SCAN+rVV10 is typically 20 to 30% too narrow, by our tests.", "With spin–orbit coupling a gap in r²SCAN+rVV10 is usually too narrow, so it needn't be nearer the real one than the gap without.", "r²SCAN+rVV10 can choose the wrong magnetic order, or give one to a crystal that really has none."], "caution": "Some of these results are doubtful; see the notes after them.", "values": {"refractive_index_at_long_wavelengths": 2.01, "electronic_permittivity": 4.03, "refractive_index_at_589_nm": 2.08, "abbe_number": 18, "onset_of_direct_absorption_at_1_per_μm_eV": 3.39, "onset_above_band_gap_eV": 0.07, "onset_of_direct_absorption_at_10_per_μm_eV": 4.45, "direct_absorption_at_589_nm_per_μm": 0, "efficiency_of_an_ideal_solar_cell_0.5_μm_thick_by_direct_absorption_percent": 1.6}, "structure": {"cell": {"a": 12.229}, "sites": [["Cs", "8c", 0.25, 0.25, 0.25], ["Li", "4a", 0, 0, 0], ["Gd", "4b", 0.5, 0.5, 0.5], ["At", "24e", 0.2459, 0, 0]], "relaxed_in": "r²SCAN+rVV10", "starting_structure": "a guess, made by putting other elements into another crystal's structure, with its cell estimated from like compounds, by learned potentials and a fit to DFT's volumes"}, "ground_state": {"method": "r²SCAN+rVV10", "program": "dft", "energy_above_hull_meV_per_atom": 11, "magnetic_order": "antiferromagnetic", "kind_of_order_is_decided_in_this_method": false}, "notes_on_the_results": {"notes": ["Every transition is moved up by 1.21 eV, which makes the least direct gap 3.33 eV, as in HSE06. That is also its band gap.", "The transition across r²SCAN+rVV10's least direct gap is forbidden or nearly so: its Kane energy 2|p|²/m is under 0.01 eV. The first transition at that point whose mean Kane energy is 1 eV or more lies 1.03 eV higher.", "The polarisations' onsets lie close together: their spread, from where one reaches 1 per μm to where all do, is 0.01 eV.", "Up to 10 eV, the mean ε₂, smoothed by 0.1 eV, has peaks of 3.7 at 4.7 eV, 4.0 at 5.4 eV, 7.0 at 7.2 eV and 5.6 at 8.3 eV.", "The order of its spins splits polarisations that the given structure makes alike, so the spread of the onsets is unsure, and the birefringence may owe something to that order.", "Spin–orbit coupling, which is left out, narrows the band gap by an estimated 0.62 eV, and may move the onsets by as much. The Abbe number would be lower, with the edge so near to blue light. A solar cell's efficiency could be far from this one.", "The remaining notes are on the crystal's structure and ground state.", "The magnetic order is undecided, since the lowest states are too close to rank with confidence. The spins lie 8.6 Å or more apart and hardly couple, so they would be paramagnetic at all but the lowest temperatures.", "The ground state's band edges weren't searched for again with spin–orbit coupling, so its gap with that may be too wide."]}, "run_times": {"this_property": ["HSE06 single point with band energies (20 atoms, 8 k-points, bands at 3 k-points, spin-polarised): 73 s on 32 vCPUs (Intel Xeon).", "r²SCAN+rVV10 single point with independent-particle optics, 2 runs (20 atoms, 54 k-points, spin-polarised): 1.9 min (1 k-point for the optics, 71 empty bands) and 33 min (173 empty bands, k·p interpolation between the k-points) on 16 vCPUs (Intel Xeon).", "Together these used 9.9 vCPU-hours."]}}